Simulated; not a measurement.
{"reaction": "AsH2(NEt2) → AsH2 + NEt2", "what": "Loss of NEt2 from (diethylamino)arsine as a radical, in the gas", "ligands": {"NEt2": "diethylamido"}, "about": "Each species is calculated as one uncharged molecule in vacuum, in its lowest form found, whatever its form in a real solid, liquid or vapour. Molecules are chosen to fill series, and some have never been made.", "series": ["Loss of NEt2 from MH2(NEt2) as a radical, in the gas", "Loss of X from AsH2X as a radical, in the gas", "Loss of NEt2 from As(NEt2)Z2 as a radical, in the gas"], "method": {"program": "The DFT code, in Gaussian basis sets, with all electrons and scalar relativity (X2C).", "structures": "Shapes, conformers and spins were searched with the learned potential OrbMol-v2. The lowest few of each spin were then relaxed in PBE0-D3(BJ), which also gave the harmonic vibrations. That used x2c-TZVPPall on C and H, and the energies' basis on other atoms.", "energies": "Single points on those structures, each with a search for lower electronic states, in x2c-TZVPPall (quadruple zeta from K on) with added diffuse functions, and with no counterpoise correction. Open shells are unrestricted, and so is a singlet where that lowers it. Each species has the spin that is lowest in ωB97M-V, which is the main method. ωB97M(2) is a double hybrid.", "CCSD(T)": "On restricted Hartree–Fock orbitals, in x2c-TZVPPall, plus MP2's change on going to x2c-QZVPPall with added diffuse functions. Hf to Hg instead have cc-pwCVTZ-PP and cc-pwCVQZ-PP, with core potentials. The valence is correlated, with any shells just under it, and the rest is frozen. It isn't extrapolated to a complete basis.", "thermal_terms": "An ideal gas at 1 bar, of rigid rotors with PBE0-D3(BJ)'s unscaled harmonic vibrations. The entropy of modes under about 100 cm⁻¹ is damped by Grimme's formula. Only one conformer counts, so entropies and free energies of floppy molecules are rough. All the methods share these terms, and the spin–orbit shift.", "charges_and_bond_orders": "Intrinsic charges and spin populations come from the DFT code's own form of intrinsic atomic orbitals, and bond orders are Wiberg–Mayer indices in similar orbitals.", "spin_orbit_coupling": "Only degenerate radicals' first-order lowering is counted, from their PBE0 orbitals, or for a free atom from the DFT code's built-in PBE atom."}, "check_against_measurements": "This reaction counts as unchecked, as the check had too few cases like it. On 36 measured main-group bond enthalpies (nearly all to H, halogens or alkyls, and none of them to Ga or In), ωB97M-V is off by a mean of 10 kJ/mol (3.1%), and passes the marks that were set beforehand.", "check_of_the_search": "Of 139 random reactions that were searched again, with 2.5 times the effort and other random starts, 0 of 263 species and 2 of 32 saddles came out over 4 kJ/mol lower. The largest fall in a barrier was 41 kJ/mol (13%). The reaction enthalpies moved by a mean of 0.1 kJ/mol (0.04%). That leaves out 1 whose repeat hadn't ended.", "products_less_reactants": {"enthalpy_at_298_K_kJ_per_mol": {"ωB97M-V": 214.1, "PBE0-D3(BJ)": 208.4, "r²SCAN-D4": 192.6, "ωB97M(2)": 226.9, "CCSD(T)": 221.5}, "agreement": "The 5 values agree on its sign. They span 34 kJ/mol, or 16% of ωB97M-V's.", "its_parts_kJ_per_mol": {"ωB97M-V electronic energy": 230.5, "spin–orbit shift": 0.0, "PBE0-D3(BJ) zero-point energy": -21.8, "heating to 298 K": 5.5}, "PBE0-D3(BJ)_entropy_at_298_K_J_per_mol_K": 174, "ωB97M-V_Gibbs_energy_at_1_bar_kJ_per_mol": {"298 K": 162, "500 K": 127, "700 K": 93}, "D3(BJ)_dispersion's_part_of_PBE0's_value_kJ_per_mol": 15.5}, "the_broken_bond_in_PBE0-D3(BJ)": {"ligand": "NEt2", "distances_Å": {"As–N": 1.851}, "bond_order": 0.93, "relaxed_force_constant_N_per_m": 286, "ligand's_intrinsic_charge_e": -0.25, "ligand's_Bader_charge_e": -0.46, "electronic_energy_to_part_the_unrelaxed_fragments_kJ_per_mol": 238, "their_relaxation_afterwards_kJ_per_mol": {"the rest": 0, "the ligand": -13}}, "ceilings_on_the_rate": {"method": "A rough ceiling, as no path was searched: the equilibrium constant, times the rate at which the two products would rejoin if every collision of hard spheres 5 Å across did so, and at most kT/h. A barrier to rejoining, a change of spin or the need to line up makes the real rate lower, perhaps by powers of ten. It's the forward rate alone, in the high-pressure limit, so a small molecule at a reactor's pressure can be far slower, and a surface far faster. The rates aren't checked against measurements, and an error of 10 kJ/mol changes one 8-fold at 300 °C. The methods share their entropies, whose error can be tenfold too, and isn't in the spread.", "200 °C": {"log10_of_the_rate_per_s": {"ωB97M-V": -4.8, "PBE0-D3(BJ)": -4.1, "r²SCAN-D4": -2.4, "ωB97M(2)": -6.2, "CCSD(T)": -5.6}, "spread_across_methods_in_powers_of_ten": 3.8, "in_ωB97M-V": {"set_by": "the products' parting", "ΔH_kJ_per_mol": 214, "log10_of_the_prefactor_of_exp(−ΔH/RT)_per_s": 18.8}}, "300 °C": {"log10_of_the_rate_per_s": {"ωB97M-V": -0.7, "PBE0-D3(BJ)": -0.2, "r²SCAN-D4": 1.2, "ωB97M(2)": -1.9, "CCSD(T)": -1.4}, "spread_across_methods_in_powers_of_ten": 3.1, "in_ωB97M-V": {"set_by": "the products' parting", "ΔH_kJ_per_mol": 213, "log10_of_the_prefactor_of_exp(−ΔH/RT)_per_s": 18.7}}, "400 °C": {"log10_of_the_rate_per_s": {"ωB97M-V": 2.1, "PBE0-D3(BJ)": 2.6, "r²SCAN-D4": 3.8, "ωB97M(2)": 1.1, "CCSD(T)": 1.6}, "spread_across_methods_in_powers_of_ten": 2.7, "in_ωB97M-V": {"set_by": "the products' parting", "ΔH_kJ_per_mol": 213, "log10_of_the_prefactor_of_exp(−ΔH/RT)_per_s": 18.6}}}, "species": [{"species": "AsH2(NEt2)", "name": "(diethylamino)arsine", "formula": "C4H12AsN", "spin": "singlet", "starts_relaxed": {"by the learned potential": 32, "by DFT, until clearly higher": 3}, "in_PBE0-D3(BJ)": {"bonds_to_the_centre": [{"ligand": "H", "count": 1, "distances_Å": {"As–H": 1.519}, "bond_order": 0.97, "relaxed_force_constant_N_per_m": 278, "ligand's_intrinsic_charge_e": -0.03}, {"ligand": "H", "count": 1, "distances_Å": {"As–H": 1.538}, "bond_order": 0.94, "relaxed_force_constant_N_per_m": 250, "ligand's_intrinsic_charge_e": -0.07}, {"ligand": "NEt2", "count": 1, "distances_Å": {"As–N": 1.851}, "bond_order": 0.93, "relaxed_force_constant_N_per_m": 286, "ligand's_intrinsic_charge_e": -0.25}], "angles_degrees": {"H–As–H": [91], "H–As–N": [97, 100]}, "centre's_charge_e": {"intrinsic": 0.35, "Bader": 1.04}, "dipole_moment_D": 0.95, "highest_filled_level_eV": -6.34, "orbital_gap_eV": 6.07, "zero_point_energy_kJ_per_mol": 406.5, "entropy_at_298_K_J_per_mol_K": 388, "strongest_harmonic_infrared_bands_[cm⁻¹,km/mol]": [[783, 53], [1225, 59], [2085, 145], [2192, 116], [3130, 74]], "atoms_Å": "As 0.000 0.000 0.000; H -0.125 1.460 0.402; H -1.447 -0.275 0.442; C -1.689 2.280 -1.844; C -1.512 0.839 -2.274; N -0.270 0.245 -1.814; C 0.159 -0.903 -2.599; C -0.755 -2.120 -2.556; H -2.574 2.704 -2.321; H -0.820 2.875 -2.130; H -1.823 2.367 -0.765; H -2.392 0.256 -1.958; H -1.493 0.799 -3.370; H 0.270 -0.567 -3.636; H 1.158 -1.188 -2.258; H -1.752 -1.889 -2.934; H -0.860 -2.496 -1.535; H -0.346 -2.928 -3.168"}}, {"species": "AsH2", "name": "arsenic dihydride", "formula": "H2As", "spin": "doublet", "⟨S²⟩_in_ωB97M-V": 0.753, "starts_relaxed": {"by the learned potential": 8, "by DFT, until clearly higher": 3}, "in_PBE0-D3(BJ)": {"bonds_to_the_centre": [{"ligand": "H", "count": 2, "distances_Å": {"As–H": 1.523}, "bond_order": 1.0, "relaxed_force_constant_N_per_m": 280, "ligand's_intrinsic_charge_e": -0.01}], "angles_degrees": {"H–As–H": [91]}, "centre's_charge_e": {"intrinsic": 0.02, "Bader": 0.55}, "centre's_intrinsic_spin_population": 1.05, "dipole_moment_D": 0.19, "highest_filled_level_eV": -6.86, "orbital_gap_eV": 3.76, "zero_point_energy_kJ_per_mol": 32.2, "entropy_at_298_K_J_per_mol_K": 225, "strongest_harmonic_infrared_bands_[cm⁻¹,km/mol]": [[1001, 18], [2181, 99], [2194, 110]], "atoms_Å": "As 0.000 0.000 0.000; H -0.343 -0.314 1.450; H 1.233 -0.890 0.081"}}, {"species": "NEt2", "name": "diethylaminyl radical", "formula": "C4H10N", "smiles": "CC[N]CC", "spin": "doublet", "⟨S²⟩_in_ωB97M-V": 0.754}], "run_times": ["search over shapes, conformers and spins, with the learned potential OrbMol-v2, 3 runs (3 to 18 atoms): 10 to 111 s each on 4 vCPUs (AMD EPYC).", "PBE0-D3(BJ) relaxations and vibrations, in the DFT code (18 atoms): 183 s on 8 vCPUs (AMD EPYC).", "single points in four functionals, with PBE0's charges and bond orders, in the DFT code (18 atoms): 105 s on 8 vCPUs (AMD EPYC).", "PBE0-D3(BJ) relaxations and vibrations, in the DFT code, 2 runs (3 to 15 atoms): 29 to 48 s each on 4 vCPUs (AMD EPYC).", "single points in four functionals, with PBE0's charges and bond orders, in the DFT code, 2 runs (3 to 15 atoms): 12 to 64 s each on 4 vCPUs (AMD EPYC).", "CCSD(T) in a triple-zeta basis, and MP2 in a quadruple-zeta one, in the DFT code, 2 runs (15 to 18 atoms): 129 to 205 s each on 16 vCPUs (AMD EPYC).", "CCSD(T) in a triple-zeta basis, and MP2 in a quadruple-zeta one, in the DFT code (3 atoms): 5 s on 4 vCPUs (AMD EPYC).", "PBE0-D3(BJ) single points of the two unrelaxed fragments, in the DFT code (15 atoms): 12 s on 4 vCPUs (AMD EPYC)."]}